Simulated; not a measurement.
{"formula": "FeRhO4", "space_group": "P2_1/c", "property": "magnetocrystalline anisotropy and orbital moments", "method": {"name": "r²SCAN with spin–orbit coupling, by second variation with a local stand-in for r²SCAN's exchange–correlation kernel in the spins' response", "program": "dft", "known_error": "On 20 ferromagnetic metals in our tests, given their measured structures and orders, it had the measured easy direction for 15 and the anisotropy constant within a factor of two for 10, but another order can reverse its sign."}, "notes": ["The finest k-mesh has 2,800 points, with 78 empty bands and a smearing of 0.1 eV.", "An element's sites are numbered as they come in the structure.", "The remaining notes are on the crystal's structure and ground state.", "r²SCAN+U can choose the wrong magnetic order, or give one to a crystal that really has none."], "caution": "The crystal's structure or ground state is in some doubt; see the notes after the results.", "values": {"anisotropy_constant_MJ_per_m3": null}, "structure": {"cell": {"a": 5.456, "b": 4.459, "c": 5.458, "beta": 111.89}, "sites": [["Fe", "2a", 0, 0, 0], ["Rh", "2d", 0.5, 0, 0.5], ["O", "4e", 0.1586, 0.2022, 0.3477], ["O", "4e", 0.3443, 0.7089, 0.6584]], "relaxed_in": "r²SCAN+U (U = 2.5 eV on Fe)", "starting_structure": "a calculated one from the Alexandria database"}, "ground_state": {"method": "r²SCAN+U", "program": "dft", "energy_above_hull_meV_per_atom": 80, "magnetic_order": "ferrimagnetic"}, "notes_on_the_results": {"notes": ["None of the figures below is given as a value, since it is an oxide or a halide that comes out as a metal, which is often false and then spoils the anisotropy.", "Spin–orbit coupling is added to the collinear state by second variation. In r²SCAN the spin moments within atomic spheres are Fe 3.43, Rh −0.50, O1 0.04, O2 −0.07 μB. This calculation leaves out the U, so its moments and gap differ from the ground state's. The net spin moment gives μ₀M = 0.57 T. The magnetic atoms are taken to be those of Fe and Rh.", "The easiest direction comes out as [0.61 0 1]. Spins along b cost 0.59 meV per magnetic atom more, and along [1 0 −0.31], the hardest, 0.70. The barrier between the first two is K = 3.06 MJ/m³, to within about 0.05 from the k-points and their smearing.", "Orbital moments within atomic spheres, in second variation, with the spins along [0.61 0 1] and then along b, and positive where parallel to the atom's spin: Fe 0.020 and 0.015; Rh 0.034 and 0.025; O1 −0.002 and −0.003; O2 0.007 and 0.004 μB.", "In the calculated order, spins are opposed in all of the Fe–Rh pairs at 3.06 Å and in all at 3.52 Å. The real crystal's pattern can be another.", "The remaining notes are on the crystal's structure and ground state.", "The crystal comes out as a metal with its U, which suits insulators: a U favours moments, and an order of charges or orbitals that would open a gap can be missed.", "The ground state leaves out spin–orbit coupling, which is strong on Rh, and can change or remove the moments, and with them the order and any gap."]}, "run_times": {"this_property": ["r²SCAN single point with force-theorem magnetic anisotropy, 2 runs (12 atoms, 350 k-points, spin-polarised): 57 s and 2.1 min (2,800-point k-mesh for the non-self-consistent bands) on 16 vCPUs (AMD EPYC).", "pymatgen, Ewald sums of magnetic dipoles: 1 s on 4 vCPUs (AMD EPYC).", "Together these used 49 vCPU-minutes."]}}